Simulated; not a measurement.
{"formula": "Sc4SbTe4", "space_group": "C2/m", "property": "plasma frequency and Fermi velocity", "method": {"name": "r²SCAN+rVV10", "program": "The DFT code and BoltzTraP2 26.3.1", "known_error": "In our tests on 28 metals, its plasma frequencies missed the measured ones by 13% in the median and were mostly too high, most of all in the magnets Fe and FeSn, at 1.7 and 2.6 times the measured."}, "notes": ["BoltzTraP2 interpolated the bands from 4912 irreducible k-points. The sums over the Fermi surface are at 300 K, without spin–orbit coupling. The plasma frequency is Drude's, unscreened. All electrons are taken to have one mean free path λ, which isn't calculated. Correlations that make electrons heavier are left out."], "values": {"plasma_frequency_eV": 2.72, "rms_fermi_velocity_1e5_m_per_s": 5.13, "resistivity_times_mean_free_path_1e-16_ohm_m2": 34.7, "lowest_plasma_frequency_eV": 2.35, "highest_plasma_frequency_eV": 3.01, "resistivity_times_mean_free_path_along_best_axis_1e-16_ohm_m2": 28.5, "resistivity_times_mean_free_path_along_worst_axis_1e-16_ohm_m2": 45.7}, "structure": {"cell": {"a": 13.722, "b": 4.116, "c": 10.125, "beta": 120}, "sites": [["Sc", "4i", 0.1982, 0, 0.3042], ["Sc", "4i", 0.4022, 0, 0.0987], ["Sb", "2a", 0, 0, 0], ["Te", "4i", 0.1978, 0, 0.7967], ["Te", "4i", 0.4015, 0, 0.5982]], "relaxed_in": "r²SCAN+rVV10", "starting_structure": "a calculated one from the Alexandria database"}, "ground_state": {"method": "r²SCAN+rVV10", "program": "dft", "energy_above_hull_meV_per_atom": 6, "magnetic_order": "none"}, "notes_on_the_results": {"notes": ["The plasma frequency is 3.01 eV along b, 2.76 at 12° from the normal to the bc plane and 2.35 at 12° from c, with a root mean square of 2.72. On their own k-mesh, these sums have 0.30 states per eV and atom at the Fermi level.", "The resistivity times λ is 28.5 × 10⁻¹⁶ Ω m² along b, 34.0 at 5° from the normal to the bc plane and 45.7 at 5° from c, with a harmonic mean of 34.7."]}, "run_times": {"this_property": ["r²SCAN+rVV10 single point with band energies, 11 runs (9 atoms, 200 k-points): from 10 s (bands at 88 k-points) to 52 s (bands at 1,667 k-points) on 16 vCPUs (AMD EPYC), summing to 5.3 min.", "BoltzTraP2, band interpolation and Boltzmann transport, 4 runs (9 atoms, 4 bands): from 2 s (88 irreducible k-points) to 12 s (1,667 irreducible k-points) on 4 vCPUs (AMD EPYC), summing to 20 s.", "BoltzTraP2, band interpolation and Boltzmann transport (9 atoms, 4 bands, 4,912 irreducible k-points): 51 s on 32 vCPUs (AMD EPYC).", "Together these used 1.9 vCPU-hours."]}}